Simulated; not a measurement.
{"formula": "HgBeSe2", "space_group": "I-42d", "property": "point defect", "of": {"defect": "La on Hg's site"}, "method": {"name": "HSE06 supercell at one k-point, with the atoms held where r²SCAN left them after a search in PBEsol, and corrected for its size", "program": "VASP 6.6.1, with our DFT code for the band gap and the permittivities, and pydefect 0.10.1 for the correction"}, "notes": ["Charges from +1 to −1 were calculated, in a supercell of 48 atoms whose images lie 10.6 Å apart. There, at one mean-value k-point, away from Γ, VASP relaxed twelve defect structures with PBEsol, and then, with r²SCAN, the best at each charge that the defect held. A relaxation stops, often at its first step in the second functional, once it is predicted to gain under 4 meV more in the first or 8 meV in the second, and that gain is counted. One that runs out of steps may have up to 50 meV left. The size correction (after Kumagai and Oba) uses a static permittivity of 14.3 to 17.9 by axis.", "Where La has a partly filled d or f shell, its levels are less sure, since its structures and spins come from semilocal functionals, and a hybrid too can misplace such a shell.", "Only the nearest neighbours are listed, so longer bonds may be left out.", "A shallow level's depth isn't the hybrid's own, since the model takes its mass and permittivity from the study in r²SCAN.", "The remaining notes are on the crystal's structure and ground state.", "The gap in r²SCAN is typically 20 to 30% too narrow, by our tests."], "structure": {"cell": {"a": 5.743, "c": 10.849}, "sites": [["Hg", "4a", 0, 0, 0], ["Be", "4b", 0, 0, 0.5], ["Se", "8d", 0.3128, 0.25, 0.125]], "relaxed_in": "r²SCAN", "starting_structure": "a calculated one from the Alexandria database"}, "values": {"host_band_gap_eV": 1.86, "stable_charges": [1, 0], "further_charges_may_be_stable": true, "transition_levels": [{"charges": "+1/0", "above_valence_band_eV": 1.86, "below_conduction_band_eV": 0.0, "kind": "shallow donor"}]}, "ground_state": {"method": "r²SCAN", "program": "our DFT code", "energy_above_hull_meV_per_atom": 30, "magnetic_order": "none"}, "notes_on_the_results": {"notes": ["VASP then ran HSE06 on four of the defect's structures and on the perfect cell, with the atoms held. Those are the states that were stable in r²SCAN or might become so, with any other spin that lay lowest in PBEsol but that neither of the two could hold, and the hybrid hasn't tested any other charge. The valence-band top is the perfect cell's highest level, moved by r²SCAN's step from its k-point to the true top, and the gap of 1.9 eV is HSE06's by our DFT code. These values leave out spin–orbit coupling, which narrows the ground state's gap by 0.08 eV.", "As the Fermi level rises through the gap, the defect's charge goes from +1 to 0. (+1/0) is shallow: no deeper state of its electron was found, and a hydrogen-like model with a calculated band mass of 0.16 free-electron masses binds it by under 0.01 eV. No negative state was found to be stable in the gap (but no starting structure put a second electron into the first one's distortion).", "Counting from the valence-band top, the study from r²SCAN's energies, in the same gap, has (+1/0) at 1.80 eV. That study's energy at a charge of 0 isn't plain r²SCAN's, whose self-interaction tends to spread a carrier. The trapped electron's energy is taken from its orbital, as calculated in the same structure without that carrier. Not all of that study's levels are settled.", "At a charge of +1, it has 4 Se at 2.86 Å, where Hg had 4 Se at 2.67 Å."], "on_the_method": {"known_error": "Twenty donors' levels were 0.13 eV from measured ones on average, but the eight deeper than 0.1 eV were 0.3 off and the worst 1.2."}}, "run_times": {"this_property": ["Our DFT code, r²SCAN single point (8 atoms, 75 k-points): 6 s on 4 vCPUs (AMD EPYC).", "Our DFT code, HSE06 single point with band energies (8 atoms, 75 k-points, bands at 1 k-point): 32 s on 16 vCPUs (AMD EPYC).", "Our DFT code, r²SCAN single point with band energies (8 atoms, 5×5×5 k-mesh, bands at 4 k-points): 8 s on 4 vCPUs (AMD EPYC).", "Our DFT code, r²SCAN DFPT Γ-point phonons, permittivity and Born charges with their ground state (8 atoms, 147 k-points, further k-points of its own for the field's response): 46 s on 16 vCPUs (AMD EPYC).", "pydefect, finite-size charge corrections, 18 runs: 2 to 4 s each on 4 vCPUs, summing to 42 s.", "Its runs, timed or not, include those on the perfect crystal, and the semilocal search for the defect's structures."]}}